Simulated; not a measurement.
{"step": "SiH(CH3)2* → SiHCH3* + CH3*", "face": "W(110)", "about": "Part of a network of reactions for the thermal atomic layer deposition of W on itself. The slab was cut from the crystal at rev-vdW-DF2's lattice (a = 3.172 Å), and is 6.7 Å thick, with its lowest 50% of atoms held. In rev-vdW-DF2's tests of this slab with Cl, CO and an adatom, a finer k-mesh than the energies' moved an energy of adsorption by up to 0.04 eV (2.1%), a wider cell (where the site was the same) by 0.010 eV (0.5%), and more held layers by 0.02 eV (0.8%), where the percentages are of those energies' mean size.", "method": "Plane-wave PAW DFT in our DFT code. rev-vdW-DF2 made the structures and vibrations, from starts that learned potentials proposed, and r²SCAN+rVV10, optB88-vdW and RPBE are single points on those structures. optB88-vdW is close kin to rev-vdW-DF2, so their agreement shows little, and RPBE has no dispersion, so it binds large fragments too weakly. A star marks what is adsorbed. Each fragment is alone in its cell on a clean face, where a film that grows is crowded and rough. Energies are electronic, with no zero-point energy unless they say so. The slab is W64, with its lowest 32 atoms held, in a cell of 1.14 nm² by 25 Å, with a dipole correction. Its k-mesh is 3×3 for structures and 3×3 for energies, which are extrapolated from a Gaussian smearing of 0.2 eV. Each energy had a search for lower electronic states. rev-vdW-DF2's also tested for a magnet, and the other methods have spin only where it found one. Wavenumbers are with the slab held still, so by the reduced mass the stretch of a bond to one of its atoms is too low, by up to about half where that atom is much the lighter. Reactants and products are each at their lowest found, and apart, from runs that aren't among those timed here. Atoms count as bonded within 1.22 times the sum of their covalent radii plus 0.1 Å, and hollows of different stacking aren't told apart.", "search": "The learned potential PET-MAD began 18 scans and 40 guesses with the bonds half made, and refined the lowest, which it also tried at 24 other places. Another learned potential climbed from 32 copies of the lowest tops. DFT tried 3 of the lowest paths, and a lower one may exist. Moves between sites and conformers are taken to be faster than the step. One calculator jumped between all these structures, which is the likely cause of any warning on its trajectory's energy.", "known_errors": ["Against 15 barriers of small molecules on Ru, Rh, Ir and NiAl, derived from measurements (three are those of functionals that match molecular beams, one of them RPBE), the mean absolute error was 0.41 eV (46% of the mean size) in rev-vdW-DF2, 0.50 (55%) in r²SCAN+rVV10, 0.35 (39%) in optB88-vdW and 0.16 (18%) in RPBE. On average rev-vdW-DF2 put the 7 from the gas 0.56 eV (77%) too low, the 5 splittings on the surface 0.29 eV (31%) too low and the 3 recombinations 0.28 eV (22%) too high. In rev-vdW-DF2, 29 differences between them of over 0.2 eV (0.87 on average) were 58% off, and 86% had the right sign. So rev-vdW-DF2 missed our pass mark (0.2 eV and 25%, with differences under 50% off and 85% right in sign). RPBE met it. Trends between faces are barely tested. No measured case had a halogen, a precursor or a large ligand, or was on Mo or a silicide.", "A random 162 steps were searched again on PET-MAD alone, about three times as hard and from another seed. In rev-vdW-DF2 its top was over 0.1 eV lower (about 14% of a typical barrier) in 24, and that much higher in 11. Only 10 of the lower ones were converged saddles that lead to the products, and those were at most 0.5 eV lower.", "As a test of the program alone, VASP made r²SCAN+rVV10 single points on the same structures for 1099 steps of smaller fragments without spin. Its barriers differed from our DFT code's by a mean 0.004 eV (0.6% of their mean size), and by at most 0.03."], "outcome": "The top is a saddle that was converged on DFT's forces, with a negative curvature along its mode. DFT relaxations from its two sides gave the structures before and after it. Those could stop at 0.05 eV/Å, so either may be a shelf and no true minimum.", "top_above_the_reactants_eV": {"rev-vdW-DF2": 0.3, "r²SCAN+rVV10": 0.29, "optB88-vdW": 0.34, "RPBE": 0.32, "range": "0.05 eV, 16% of their mean size (0.05 eV without RPBE)"}, "reaction_energy_eV": {"rev-vdW-DF2": -0.75, "r²SCAN+rVV10": -0.92, "optB88-vdW": -0.62, "RPBE": -0.68, "range": "0.30 eV, 40% of their mean size (0.30 eV without RPBE)", "signs": "agree"}, "rates": {"about": "By transition-state theory, at kT/h over the highest in free energy of the top and the two sides, with no tunnelling, diffusion or count of equivalent paths. Where two fragments meet, a constant is per site, and is to be multiplied by both coverages. The adsorbate's atoms vibrate harmonically on a rigid slab, with imaginary modes and those under 50 cm⁻¹ raised to that, which understates the entropy of what is loosely bound.", "°C": [200, 300, 400], "forward": {"rev-vdW-DF2_zero_point_change_to_the_top_eV": -0.04, "rev-vdW-DF2_prefactor_over_the_top_at_300_°C_per_s": "5.6e+12", "log10_rate_constant_per_s": {"rev-vdW-DF2": [9.9, 10.4, 10.8], "r²SCAN+rVV10": [10.0, 10.5, 10.9], "optB88-vdW": [9.5, 10.1, 10.5], "RPBE": [9.7, 10.3, 10.7], "range": [0.5, 0.4, 0.4], "range_without_RPBE": [0.5, 0.4, 0.4]}}, "backward": {"rev-vdW-DF2_zero_point_change_to_the_top_eV": 0.05, "rev-vdW-DF2_prefactor_over_the_top_at_300_°C_per_s": "3.3e+12", "log10_rate_constant_per_s": {"rev-vdW-DF2": [0.8, 2.9, 4.3], "r²SCAN+rVV10": [-0.9, 1.4, 3.1], "optB88-vdW": [1.8, 3.6, 5.0], "RPBE": [1.3, 3.3, 4.7], "range": [2.7, 2.2, 1.9], "range_without_RPBE": [2.7, 2.2, 1.9]}}}, "in_rev-vdW-DF2": {"apart": {"SiH(CH3)2*": "Si to 3 W; H to 1 W", "CH3*": "C to 3 W", "SiHCH3*": "Si to 4 W; H to 1 W"}, "along_the_path": {"before": {"eV_against_the_top_on_the_structures_mesh": -0.31, "parting_C1–Si5_Å": 1.93, "bonded": "C to 1 W; Si to 3 W; H to 1 W"}, "top": {"eV_against_the_top_on_the_structures_mesh": 0.0, "parting_C1–Si5_Å": 2.37, "bonded": "C to 1 W; Si to 4 W; H to 1 W"}, "after": {"eV_against_the_top_on_the_structures_mesh": -0.8, "parting_C1–Si5_Å": 3.53, "bonded": "C to 2 W; H to 1 W (×2); Si to 4 W"}}, "at_the_top": {"bonds_to_the_slab_Å": {"C1–W(s)": [2.36], "Si5–W(s)": [2.49, 2.52, 2.65, 3.12], "H6–W(s)": [1.83]}, "own_bonds_Å": {"C1–Si5": 2.37, "Si5–H6": 1.73, "Si5–C7": 1.88}, "bader_charge_e": -0.5, "bader_charges_e": {"C1": -0.48, "Si5": 1.09, "C7": -0.7}, "work_function_eV": {"clean": 5.02, "with_it": 4.5}, "d_band_centre_of_the_bonded_atoms_when_clean_eV": 0.0, "largest_move_of_a_slab_atom_Å": 0.18, "wavenumbers_cm-1": "279i 92 117 133 143 189 226 237 293 342 413 475 692 698 755 766 1027 1156 1225 1375 1382 1396 1402 1591 2880 2943 2951 3011 3025 3035", "structure_Å": "C1 0.00 0.00 2.52; H2 0.42 0.81 3.14; H3 0.82 -0.73 2.39; H4 -0.77 -0.55 3.09; Si5 -1.76 1.45 1.89; H6 -2.92 0.17 1.86; C7 -2.07 1.90 3.69; H8 -2.15 1.01 4.34; H9 -1.26 2.55 4.06; H10 -3.01 2.46 3.73; W(s) -0.13 0.26 0.18; W(s) -2.95 0.23 0.03; W(s) -3.82 2.87 0.03; W(s) -1.05 2.90 0.00"}}, "run_times": ["a search for a fragment's poses with the learned potential PET-MAD (74 atoms): 507 s on 16 vCPUs (Intel Xeon).", "a search for a step's saddles with the learned potential PET-MAD (74 atoms): 672 s on 16 vCPUs (Intel Xeon).", "rev-vdW-DF2 search for a saddle and its ends in our DFT code, with the learned potential PET-MAD choosing the steps (74 atoms): 5,538 s on 16 vCPUs (Intel Xeon).", "rev-vdW-DF2 relaxation of a slab in our DFT code (64 atoms): 78 s on 16 vCPUs (Intel Xeon).", "rev-vdW-DF2 single point on a slab in our DFT code, with a search for lower electronic states, 3 runs (64 to 74 atoms): 122 to 458 s each on 16 vCPUs (AMD EPYC, Intel Xeon).", "r²SCAN+rVV10 single point on a slab in our DFT code, with a search for lower electronic states, 2 runs (64 to 74 atoms): 151 to 369 s each on 16 vCPUs (AMD EPYC).", "optB88-vdW single point on a slab in our DFT code, with a search for lower electronic states, 2 runs (64 to 74 atoms): 45 to 72 s each on 16 vCPUs (AMD EPYC).", "RPBE single point on a slab in our DFT code, with a search for lower electronic states, 2 runs (64 to 74 atoms): 29 to 45 s each on 16 vCPUs (AMD EPYC).", "searches for saddles and their ends with a learned potential, and not DFT (74 atoms): 21 s on one shared H100.", "rev-vdW-DF2 force constants of an adsorbate by finite differences in our DFT code, 2 runs (74 atoms): 957 to 1,271 s each on 16 vCPUs (AMD EPYC)."]}